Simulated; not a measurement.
{"formula": "Cu3NbS4", "space_group": "P-43m", "property": "Bader charges", "method": {"name": "r²SCAN, with Bader's analysis of the density", "program": "our DFT code", "known_error": "In our tests on over 100 crystals, our DFT code's and VASP's mean charges of an element differed by 0.01 e in the median, and by about 0.3 e at most, in perchlorates, where our DFT code's match a calculation with all the electrons."}, "notes": ["A Bader charge is not an oxidation state: in a salt it's usually smaller, and in an alloy it also counts how the atoms share the space.", "Our own script averages the atoms' charges, and gives any maximum of the density on a bond between two like atoms of a non-metal or metalloid to those atoms.", "The remaining notes are on the crystal's structure and ground state.", "r²SCAN puts Cu's and Ag's filled d levels too high, so such a compound's gap is typically 0.6 to 1.1 eV too narrow, and can close."], "values": {"mean_charges_e": {"Cu": 0.49, "Nb": 1.72, "S": -0.79}, "mean_basin_volumes_Å3": {"Cu": 14.2, "Nb": 12.7, "S": 27.4}}, "structure": {"cell": {"a": 5.485}, "sites": [["Cu", "3c", 0, 0.5, 0.5], ["Nb", "1b", 0.5, 0.5, 0.5], ["S", "4e", 0.2568, 0.2568, 0.2568]], "relaxed_in": "r²SCAN", "starting_structure": "a measured one from the Crystallography Open Database"}, "ground_state": {"method": "r²SCAN", "program": "our DFT code", "energy_above_hull_meV_per_atom": 0, "magnetic_order": "none"}, "run_times": {"this_property": ["Our DFT code, r²SCAN single point with Bader charges (8 atoms, 256 k-points): 9 s on 4 vCPUs (AMD EPYC)."]}}